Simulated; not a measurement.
{"material": "amorphous Ge₂₇As₁₉Te₅₄", "nominal_atomic_percent": {"As": 19.0, "Ge": 27.0, "Te": 54.0}, "how_its_cells_were_made": "A learned potential (a NEP) cooled 6 melts of about 100 atoms (starting temperature 1200 K) at 0.7 K/ps, under 0.3 GPa, and another, PET-MAD, annealed them. VASP, in r²SCAN+rVV10 without spin, then relaxed each glass's atoms and volume at 0 K. The melts were cooled under a load, which was chosen to bring six trial glasses near their measured densities. So fast a quench leaves more disorder than a real glass has, and the composition may really crystallise or unmix.", "cell": "Number 2 of 6. One cell's values scatter about the glass's.", "atoms_in_the_cell": {"As": 20, "Ge": 28, "Te": 56}, "structure": {"method": "A learned potential's quench, last relaxed in r²SCAN+rVV10 by our DFT code.", "cubic_cell_side_angstrom": 15.03, "positions_angstrom": {"As": [[14.14, 0.21, 2.22], [2.92, 0.54, 6.07], [0.81, 13.42, 1.99], [5.42, 5.21, 7.63], [2.41, 8.05, 11.66], [2.46, 1.22, 0.13], [14.9, 2.15, 9.59], [4.15, 3.04, 11.23], [1.85, 5.23, 8.89], [0.8, 10.64, 12.43], [12.83, 6.72, 14.0], [14.51, 4.39, 2.22], [6.53, 3.51, 11.8], [12.48, 13.2, 4.34], [10.67, 1.05, 1.95], [3.01, 11.75, 4.46], [10.8, 11.9, 5.65], [7.03, 6.0, 14.88], [0.72, 12.89, 4.4], [3.69, 4.56, 13.18]], "Ge": [[5.48, 10.11, 0.44], [11.96, 12.68, 7.68], [2.64, 11.68, 13.78], [5.46, 11.25, 7.47], [12.8, 5.35, 8.72], [14.77, 10.69, 3.85], [7.5, 12.98, 3.9], [2.32, 0.28, 2.46], [13.73, 6.64, 1.29], [2.65, 14.24, 13.62], [11.65, 12.15, 2.31], [9.89, 2.32, 11.78], [12.28, 5.88, 4.58], [8.98, 4.31, 6.0], [12.58, 0.09, 7.62], [10.62, 7.82, 13.88], [2.69, 9.03, 9.41], [10.97, 0.08, 4.21], [0.99, 6.14, 10.97], [8.61, 13.16, 0.51], [7.0, 11.02, 5.55], [12.51, 1.48, 9.68], [5.27, 2.9, 6.84], [8.53, 10.75, 13.7], [4.13, 4.99, 9.71], [8.67, 10.86, 9.18], [6.05, 13.08, 13.23], [2.74, 6.97, 2.23]], "Te": [[1.81, 11.42, 10.11], [9.66, 7.13, 11.52], [11.16, 10.37, 13.69], [12.4, 4.22, 13.56], [8.74, 7.8, 0.7], [8.62, 9.45, 6.98], [6.84, 12.72, 9.17], [11.06, 4.04, 3.27], [9.19, 11.17, 2.67], [8.53, 13.24, 12.48], [13.08, 9.74, 5.59], [14.37, 3.68, 7.5], [6.72, 2.32, 14.15], [14.89, 5.57, 4.55], [7.26, 2.33, 5.32], [8.11, 0.42, 1.82], [3.14, 12.34, 7.07], [0.9, 14.56, 11.7], [2.91, 10.72, 1.15], [5.78, 9.51, 3.72], [14.24, 11.43, 7.55], [9.53, 3.47, 14.09], [0.76, 8.16, 0.72], [1.09, 4.68, 13.11], [4.87, 10.73, 12.69], [7.88, 5.44, 8.26], [7.7, 1.51, 10.56], [13.6, 10.57, 1.44], [5.58, 7.03, 4.86], [1.87, 9.32, 4.43], [10.99, 11.74, 9.92], [14.16, 12.67, 12.62], [10.87, 3.56, 9.52], [5.17, 8.91, 8.61], [4.63, 6.7, 11.75], [1.61, 7.44, 7.56], [7.93, 9.26, 11.27], [8.02, 6.05, 3.96], [4.43, 14.85, 3.92], [5.75, 13.21, 0.77], [7.09, 4.27, 1.82], [14.91, 1.42, 15.02], [11.42, 6.69, 6.97], [2.06, 4.42, 1.6], [2.96, 3.17, 5.64], [11.51, 14.01, 0.46], [0.58, 1.61, 3.91], [13.6, 7.04, 10.53], [4.69, 7.35, 0.16], [12.03, 1.89, 5.7], [0.13, 14.97, 8.15], [12.1, 7.97, 2.99], [4.63, 0.7, 8.11], [4.64, 14.81, 12.01], [11.73, 0.51, 11.97], [9.09, 14.12, 5.8]]}}, "density": {"method": "The volume that VASP's r²SCAN+rVV10 gave after the learned potential's quench.", "known_error": "It was about 4% under the measured density in 32 chalcogenide glasses and films.", "g_per_cm3": 5.22}, "thermal_conductivity": {"method": "Calculated by the harmonic theory of Allen and Feldman, in r²SCAN+rVV10 without spin, by our plane-wave PAW DFT code. That relaxed the cell's atoms again at its volume, to 0.003 eV/Å, and found its force constants by perturbation theory, at 300 eV and Γ. They were interpolated to 4×4×4 wavevectors. The long-ranged forces of the Born charges are left out in this cell, where the filled and empty levels at that k-point, which may be a defect's, lie within 0.5 eV, and the levels there are smeared by 0.05 eV. A mode's diffusivity sums its couplings to the others by the heat flux, and we gave that sum's delta function a Gaussian's standard deviation of 0.32 meV, which is four spacings of the lower half of the modes. The modes have Bose–Einstein statistics, and the structure is frozen at every temperature. Anharmonicity, the long free paths of sound waves, any electrons' heat and a film's interfaces are left out.", "known_error": "It usually reads low, and it failed its check on changes. For about 35 chalcogenide glasses and films at room temperature, it gave a median of about 0.75 of the measured value, and 0.6 to 1.15 for eight in ten. Most bulk selenides read about 0.7, as did Ge₂Sb₂Te₅, the best-measured film, while one laboratory's films and two Te-rich glasses mostly read high. It followed the changes among bulk Ge–Ga–Se glasses, but among like tellurides it did worse than assuming none. Other temperatures are unchecked, and many such glasses soften or crystallise below 600 K.", "at_300_k_w_per_m_k": 0.12, "along_x_y_and_z_at_300_k_w_per_m_k": [0.119, 0.117, 0.123], "by_temperature_w_per_m_k": {"100 K": 0.112, "150 K": 0.117, "200 K": 0.118, "250 K": 0.119, "300 K": 0.12, "400 K": 0.12, "500 K": 0.121, "600 K": 0.121}}, "run_times": ["r²SCAN+rVV10 relaxation, perturbation theory and Allen–Feldman sums in our DFT code (104 atoms): 3,414 s on 16 vCPUs (AMD EPYC)."]}